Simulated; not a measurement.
{"formula": "Nb6Sn5", "space_group": "Immm", "property": "surface energy and work function", "of": {"face": "(0 0 1)", "terminations": ["Nb, with Sn at 0.22 Å beneath it as cut", "2 Sn, with 2 Nb at 0.34 Å beneath it as cut"]}, "method": {"name": "r²SCAN on a slab", "program": "dft", "known_error": "In our r²SCAN tests, work functions were 0.2 eV too low on average and up to 0.7 (37 faces of 16 crystals), and five elements' mean surface energies within 21% of measurement; compounds' are untested."}, "notes": ["The surface stress is rough: in our test on one face of a metal, it went from 0.8 to 1.9 N/m with the mesh and the thickness.", "The cut breaks 26.7 Nb–Sn (2.88 to 3.14 Å), 7.6 Nb–Nb (3.14 Å) and 7.6 Sn–Sn (3.51 Å) bonds per nm², for the two new faces together.", "The slab's two sides differ, so its energy and stress are their means, and any pair of numbers is in the order of the terminations.", "The slab is bare and stoichiometric. A learned potential (PET-OMat) chose its cut and starting positions, from which r²SCAN relaxed it, with its middle held. A reconstruction may have been missed, and no other thickness was tried.", "The values leave out spin–orbit coupling."], "values": {"mean_surface_energy_J_per_m2": 1.63, "work_function_eV": [4.19, 4.37], "mean_tensile_surface_stress_averaged_over_directions_N_per_m": 1.4, "outer_atoms_move_out_from_slab_middle_A": [{"Nb": -0.3}, {"Sn": 0.04}]}, "structure": {"cell": {"a": 5.66, "b": 9.264, "c": 16.883}, "sites": [["Nb", "4e", 0.2404, 0, 0], ["Nb", "4i", 0, 0, 0.3456], ["Nb", "8k", 0.25, 0.25, 0.25], ["Nb", "8l", 0, 0.2709, 0.0841], ["Sn", "4f", 0.2556, 0.5, 0], ["Sn", "4i", 0, 0, 0.1675], ["Sn", "4j", 0.5, 0, 0.2949], ["Sn", "8l", 0, 0.307, 0.396]], "relaxed_in": "r²SCAN", "starting_structure": "a calculated one from the Materials Project", "slab": {"atoms": 44, "thickness_A": 16.9, "surface_cell": {"a": 5.66, "b": 9.26, "gamma": 90.0}}}, "ground_state": {"method": "r²SCAN", "program": "dft", "energy_above_hull_meV_per_atom": 0, "magnetic_order": "none"}, "run_times": {"this_property": ["The learned potential PET-OMat, first guess at the structure, which DFT may not use (22 atoms): 8 s on 4 vCPUs (AMD EPYC).", "The learned potential PET-OMat, screening and relaxations of candidate slabs, 3 runs (at most 112 atoms): from 87 s (1 face) to 4.6 min (13 faces) on 16 vCPUs (AMD EPYC), summing to 8.2 min.", "r²SCAN relaxation in a fixed cell, 3 runs (cell with vacuum): from 67 s (44 atoms, 28 k-points, 6 steps) to 4.9 min (66 atoms, 21 k-points, 6 steps) on 16 vCPUs (AMD EPYC), summing to 9.0 min.", "r²SCAN single point, 6 runs: from 74 s (44 atoms, 60 k-points, cell with vacuum) to 3.7 min (66 atoms, 40 k-points, cell with vacuum) on 16 vCPUs (AMD EPYC), summing to 12 min.", "Together these used 7.9 vCPU-hours.", "These runs were for 3 cuts of its faces together."]}}